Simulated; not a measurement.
{"formula": "TlBa2Cu2CmO7", "space_group": "Pmm2", "property": "electric field gradients and quadrupole couplings", "method": {"name": "r²SCAN+U (U = 3 eV on Cu)", "program": "dft", "known_error": "In our tests on 74 crystals, none a known magnet or with a U, 83 quadrupole couplings lay typically 10% from the measured ones, but small ones can be far off, and in four salts with nearly degenerate d orbitals Fe's Mössbauer splittings were mostly 1.6 to 3 times too large."}, "notes": ["The gradients are for atoms at rest. Vzz is the tensor's principal value of largest size. A coupling is the size of eQVzz/h, for the isotope's tabulated quadrupole moment Q (Stone, IAEA, INDC(NDS)-0833, 2021). A site's number counts its element's sites in the structure's order.", "Spin–orbit coupling is left out, which can move the gradients at and beside Tl and Cm. In our tests it moved some heavy elements' by next to nothing, and Bi's in Bi₂Se₃ by over half.", "We haven't compared a gradient at Tl with measurement, so the known error doesn't cover it.", "The gradients are those of the magnetic state, whose order, uneven filling of the orbitals or slight distortion can give a site a gradient or an asymmetry that the structure's symmetry forbids. Where it makes a site's atoms differ, the largest is given. An NQR line leaves out the hyperfine field of that order, which would split it.", "The remaining notes are on the crystal's structure and ground state.", "Nearly all the compounds of Cm from which the hull is built are copies of like elements' compounds, so a missing competing phase is likelier than usual.", "The ground state's band edges weren't searched for again with spin–orbit coupling, so its gap with that may be too wide. The ground state's two gaps alone don't show whether spin–orbit coupling has inverted the bands.", "In our tests on ten oxides and oxychlorides of divalent Cu, the gap in r²SCAN with a U missed measured ones by 0.4 eV on average, and was from 1.0 too narrow to 0.4 too wide.", "With spin–orbit coupling a gap in r²SCAN+U is usually too narrow, unless the bands are inverted, so it needn't be nearer the real one than the gap without.", "r²SCAN+U can choose the wrong magnetic order, or give one to a crystal that really has none.", "Where Cu is beyond divalent, the gap and the moments can be false: r²SCAN with a U gave both to LaCuO₃, whose films are paramagnetic metals (Wang et al., arXiv:2504.07369, 2025)."], "caution": "The crystal's structure or ground state is in some doubt; see the notes after the results.", "structure": {"cell": {"a": 3.89, "b": 12.58, "c": 3.915}, "sites": [["Tl", "1a", 0, 0, 0], ["Ba", "2h", 0.5, 0.2061, 0.44], ["Cu", "2g", 0, 0.365, 0.9399], ["Cm", "1d", 0.5, 0.5, 0.4404], ["O", "1c", 0.5, 0, 0.3278], ["O", "2g", 0, 0.1658, 0.923], ["O", "2g", 0, 0.3799, 0.4399], ["O", "2h", 0.5, 0.3806, 0.9413]], "relaxed_in": "r²SCAN+U (U = 3 eV on Cu)", "starting_structure": "a guess, made by putting other elements into another crystal's structure, with its cell estimated from like compounds, by learned potentials and a fit to DFT's volumes"}, "values": {"sites": {"Tl": {"Vzz_1e21_V_per_m2": -40.8, "asymmetry": 0.77}, "Ba": {"Vzz_1e21_V_per_m2": -5.68, "asymmetry": 0.17, "isotope": "137Ba", "quadrupole_coupling_size_MHz": 32.4, "highest_NQR_line_MHz": 16.3}, "Cu": {"Vzz_1e21_V_per_m2": -8.15, "asymmetry": 0.04, "Vzz_axis": "along b", "isotope": "63Cu", "quadrupole_coupling_size_MHz": 43.4, "highest_NQR_line_MHz": 21.7}, "Cm": {"Vzz_1e21_V_per_m2": null}, "O1": {"Vzz_1e21_V_per_m2": -8.74, "asymmetry": 0.69, "isotope": "17O", "quadrupole_coupling_size_MHz": 5.41, "highest_NQR_line_MHz": 1.51}, "O2": {"Vzz_1e21_V_per_m2": 13.8, "asymmetry": 0.08, "isotope": "17O", "quadrupole_coupling_size_MHz": 8.56, "highest_NQR_line_MHz": 2.57}, "O3": {"Vzz_1e21_V_per_m2": 10.4, "asymmetry": 0.34, "isotope": "17O", "quadrupole_coupling_size_MHz": 6.43, "highest_NQR_line_MHz": 1.89}, "O4": {"Vzz_1e21_V_per_m2": 10.4, "asymmetry": 0.33, "isotope": "17O", "quadrupole_coupling_size_MHz": 6.43, "highest_NQR_line_MHz": 1.89}}}, "ground_state": {"method": "r²SCAN+U", "program": "dft", "energy_above_hull_meV_per_atom": 0, "magnetic_order": "antiferromagnetic"}, "notes_on_the_results": {"notes": ["In 10²¹ V/m², Vzz comes out as −18.7 (asymmetry 0.04) at Cm. That isn't given as a value, since the f shell may be partly filled, and this calculation can't be relied on for which of its orbitals are filled.", "By Löwdin's projections, Cu's d orbitals hold 9.33 electrons, and dxy + dx²−y² − (dxz + dyz)/2 − dz² is −0.53, with z along the axis of Vzz. These counts move charge from anions to cations, so they compare only between sites with like neighbours, and to about 0.03 electron. A positive imbalance makes Vzz more positive, but uneven p orbitals, which aren't counted, often outweigh it.", "The remaining notes are on the crystal's structure and ground state.", "The electrons with a U may settle in several states, and this is the lowest that a search found in this cell."]}, "run_times": {"this_property": ["r²SCAN+U single point with electric field gradients (26 atoms, 100 k-points, spin-polarised): 2.3 min on 16 vCPUs (Intel Xeon).", "r²SCAN+U single point (26 atoms, 100 k-points, spin-polarised): 4.0 min on 16 vCPUs (Intel Xeon).", "Together these used 1.7 vCPU-hours."]}}